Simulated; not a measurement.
{"film": "amorphous TiSi₂O₆", "guest": "W", "method": "Plane-wave PAW DFT in our DFT code, at Γ, in fixed periodic cells with one added atom of the guest. Many starts were proposed by a learned potential, and r²SCAN found every structure here, with a cutoff of 330 eV, coarse grids and a held total spin. Energies are single points at those structures, with a free spin and the program's search for lower electronic states, in r²SCAN, r²SCAN+rVV10 and PBEsol at 570 eV, and in HSE06 and DD-PBE0 at 510 eV. (The cutoffs are smooth, and the program's warnings quote their upper ends, 10% higher.) Another method may prefer another site, spin or path than r²SCAN's. DD-PBE0 is PBE0 with 1/ε∞ of exact exchange, here 0.37. A full shell with a wide gap was tested for a magnetic state only in r²SCAN. There is no spin–orbit coupling, and no thermal or zero-point term. A cell's highest filled and lowest empty Kohn–Sham levels are given where they lie at the guest, shifted for its images, which can put them outside the gap.", "cells": "The film is modelled by 5 periodic cells, with no surface, which were chosen from 8 for a low energy and a wide gap. They were quenched from the melt, with springs to keep hot anions from pairing: 3 by the learned potential NEP89, under 1 GPa, at a median of about 10 K/ps and 2 by the learned potential PET-MAD-S 1.6 at a median of about 300 K/ps. The learned potential PET-MAD-S 1.6 then annealed each briefly and kept whichever of 210 or more local disturbances lowered it, and r²SCAN+rVV10 relaxed it to zero stress. This record uses 2 of them.", "check_against_measurements": "We found no measured energy of solution or charge level to check these against. Ten ions' bonds in silica, two silicate glasses and As₂Se₃ were a mean of 3.7% from those in X-ray absorption, and mostly too long, which missed our mark of 3%. The measured ions have compensating charges nearby, which these lack, and six are in a glass of another composition.", "known_errors": "Cells scatter by a median 0.14 eV, and in 10 trials another seed's first search moved the stablest energy by a mean of 0.15 eV (each about 6% of a typical one), and at worst by 0.65 eV. In cells four times as large, 9 energies at charge +1 moved by a mean of 0.02 eV (about 1%), 16 at +2 by 0.10 eV (2%), and 10 at higher charges by 0.25 eV (5%), and at worst by 0.53 eV. About a tenth of charged sites have a potential that is centred away from the guest, and can be further off. VASP's r²SCAN, at the same structures, differed from 21 energies of solution by a mean of 0.04 eV (1.5%). A search twice as hard found a site over 0.1 eV lower for 16 of 81 charges, and ended that much higher for 3. Real films have rarer and deeper sites, and other defects, than a few small cells do, and their density may differ.", "film_alone": {"atoms_in_a_cell": {"O": 72, "Si": 24, "Ti": 12}, "density_g_per_cm3": 2.47, "r²SCAN_permittivity_at_Γ_as_a_median_of_three_cells": {"static": 5.7, "optical": 2.7}, "gap_at_Γ_eV": {"r²SCAN": 3.78, "r²SCAN+rVV10": 3.78, "PBEsol": 3.38, "HSE06": 5.08, "DD-PBE0": 7.1}}, "definitions": "An energy of solution is that of moving one atom from its own crystal (bcc W, relaxed in each semilocal method on a dense mesh), or from the vacuum, to the lowest site found in a cell. Any electrons go to or from the middle of that method's gap. A real contact sets another Fermi level, and each eV higher adds the charge × 1 eV, so a negative energy needn't mean that the metal dissolves. A charge is the whole cell's, and needn't be the guest's oxidation state. Its images are corrected by Kumagai and Oba's scheme. Charges from 0 to +3 were tried. A learned potential relaxed over 100 starts in a cell, in its voids and its bonds, and at each charge r²SCAN relaxed the lowest few and some others. In cell 1 r²SCAN also started from low sites found there for Mo, Co and Ni. In cell 2 r²SCAN also started from low sites found there for Ir, Ni and Rh. The guest replaces no atom, so a slow reaction with the film could end lower. A charge has values only if r²SCAN leaves no loose electron, hole or spin in the film in at least half of the cells, though the film's own bonds may take up or give a pair of electrons. A level under 0 or over the gap lies in a band. Two of the film's atoms count as bonded up to 0.33 Å over their covalent radii's sum, unless both are Si, Ge, B or P and they share two or more N, O or C neighbours. A bond is listed as broken or made only if their distance also changes by over 0.5 Å, and a metal's contacts with metals, Si or Ge aren't listed.", "stablest_charge_at_mid-gap": {"r²SCAN": "+2", "r²SCAN+rVV10": "+2", "PBEsol": "+2", "HSE06": "+2", "DD-PBE0": "+3"}, "its_mean_energy_of_solution_eV": {"from_its_crystal": {"r²SCAN": 1.57, "r²SCAN+rVV10": 1.52, "PBEsol": 1.55}, "from_the_free_atom": {"r²SCAN": -6.36, "r²SCAN+rVV10": -6.84, "PBEsol": -7.59, "HSE06": -5.99, "DD-PBE0": -6.23}}, "references'_moments_μB": {"the_free_atom": 6.0}, "mean_charge_levels_over_the_valence_edge_eV": {"r²SCAN": {"+3/+2": 1.56, "+2/+1": 2.54, "+1/0": 2.98}, "r²SCAN+rVV10": {"+3/+2": 1.52, "+2/+1": 2.58, "+1/0": 2.98}, "PBEsol": {"+3/+2": 1.08, "+2/+1": 2.5, "+1/0": 2.72}, "HSE06": {"+3/+2": 2.53, "+2/+1": 3.37, "+1/0": 3.58}, "DD-PBE0": {"+3/+2": 3.77, "+2/+1": 4.43, "+1/0": 4.62}}, "methods_agree_on": {"the_stablest_charge": false, "the_sign_from_its_crystal": true, "the_sign_from_the_free_atom": true}, "by_charge": {"0": {"mean_from_its_crystal_eV": {"r²SCAN": 3.31, "r²SCAN+rVV10": 3.29, "PBEsol": 3.4}, "mean_from_the_free_atom_eV": {"r²SCAN": -4.62, "r²SCAN+rVV10": -5.07, "PBEsol": -5.74, "HSE06": -4.12, "DD-PBE0": -4.06}, "r²SCAN_lowest_sites": {"cell 1": {"from_its_crystal_eV": 2.69, "film's_bonds_changed": {"broken": {"Si–O": 1, "Ti–O": 2}, "made": {"Ti–O": 3}}, "neighbours_Å": "O 1.95, O 1.98, O 2.04, O 2.09, O 2.12, O 2.15, Ti 2.54, Ti 2.58", "guest's_Bader_charge_e": 2.06, "cell's_moment_μB": 2.0, "guest's_Hirshfeld_moment_μB": 0.56, "atoms_within_3.6_Å_of_the_guest_xyz": "O -1.92 -0.30 0.15; O 0.14 -0.70 1.84; O -0.08 0.44 -1.99; O 0.12 -2.01 -0.56; O -0.18 1.93 0.86; O 2.14 0.14 0.06; Ti 1.79 -1.76 0.39; Ti -0.15 2.32 -1.11; O -1.99 2.41 -1.21; Ti -0.25 0.13 3.37; Si 0.66 2.70 2.00; Ti -3.20 0.08 1.25; Ti -1.07 -2.97 -1.53; Si 3.36 0.79 -0.83"}, "cell 2": {"from_its_crystal_eV": 3.93, "film's_bonds_changed": {"broken": {"Ti–O": 2}, "made": {"Ti–O": 2}}, "neighbours_Å": "O 1.93, O 1.97, O 1.98, O 2.12, Ti 2.39", "guest's_Bader_charge_e": 1.31, "cell's_moment_μB": 0, "highest_filled_level": {"over_the_film's_valence_edge_eV": 2.84, "share_on_the_guest": 0.37}, "atoms_within_3.6_Å_of_the_guest_xyz": "O 0.02 -1.83 0.61; O 1.70 0.97 0.20; O -0.73 1.83 0.09; O -2.04 -0.55 0.17; Ti 0.49 -0.32 -2.32; Si -1.59 -2.01 0.80; Ti 0.72 2.45 -1.22; Ti -2.35 -0.20 -1.74; O 1.74 -1.73 -2.10; Si 2.81 1.02 1.42; O -1.18 -0.59 -3.05; O 2.04 0.39 2.69; Si -0.97 3.12 1.05; O 1.00 1.58 -2.88"}}}, "+1": {"mean_from_its_crystal_eV": {"r²SCAN": 2.22, "r²SCAN+rVV10": 2.2, "PBEsol": 2.37}, "mean_from_the_free_atom_eV": {"r²SCAN": -5.71, "r²SCAN+rVV10": -6.15, "PBEsol": -6.78, "HSE06": -5.16, "DD-PBE0": -5.13}, "r²SCAN_lowest_sites": {"cell 1": {"from_its_crystal_eV": 1.37, "charge_correction_in_that_eV": 0.27, "film's_bonds_changed": {"broken": {"Si–O": 1, "Ti–O": 2}, "made": {"Ti–O": 3}}, "neighbours_Å": "O 1.93, O 1.98, O 2.01, O 2.08, O 2.11, O 2.12, Ti 2.56, Ti 2.57", "guest's_Bader_charge_e": 2.19, "cell's_moment_μB": 1.0, "guest's_Hirshfeld_moment_μB": 0.05, "atoms_within_3.6_Å_of_the_guest_xyz": "O -1.90 -0.29 0.14; O 0.18 -0.73 1.84; O -0.06 0.43 -1.96; O 0.12 -1.99 -0.58; O 2.11 0.11 0.04; O -0.18 1.91 0.89; Ti -0.15 2.32 -1.09; Ti 1.79 -1.80 0.39; O -1.97 2.39 -1.19; Ti -0.18 0.15 3.36; Ti -3.17 0.09 1.28; Si 0.68 2.72 2.00; Ti -1.05 -3.00 -1.56; Si 3.36 0.76 -0.83"}, "cell 2": {"from_its_crystal_eV": 3.07, "charge_correction_in_that_eV": 0.28, "film's_bonds_changed": {"broken": {"Ti–O": 2}, "made": {"Ti–O": 2}}, "neighbours_Å": "O 1.92, O 1.92, O 1.95, O 2.13, Ti 2.48", "guest's_Bader_charge_e": 1.58, "cell's_moment_μB": 1.0, "guest's_Hirshfeld_moment_μB": 0.69, "highest_filled_level": {"over_the_film's_valence_edge_eV": 1.96, "share_on_the_guest": 0.22}, "lowest_empty_level": {"over_the_film's_valence_edge_eV": 2.83, "share_on_the_guest": 0.38}, "atoms_within_3.6_Å_of_the_guest_xyz": "O 1.66 0.93 0.21; O -0.02 -1.83 0.59; O -0.82 1.77 -0.01; O -2.05 -0.57 0.06; Ti 0.44 -0.33 -2.41; Si -1.64 -2.05 0.71; Ti 0.70 2.47 -1.25; Ti -2.61 -0.23 -1.77; O 1.66 -1.71 -2.09; O -1.29 -0.55 -2.95; Si 2.75 1.00 1.47; O 1.91 0.42 2.72; Si -1.02 3.06 0.99; O 0.93 1.59 -2.92"}}}, "+2": {"mean_from_its_crystal_eV": {"r²SCAN": 1.57, "r²SCAN+rVV10": 1.52, "PBEsol": 1.55}, "mean_from_the_free_atom_eV": {"r²SCAN": -6.36, "r²SCAN+rVV10": -6.84, "PBEsol": -7.59, "HSE06": -5.99, "DD-PBE0": -6.01}, "r²SCAN_lowest_sites": {"cell 1": {"from_its_crystal_eV": 0.73, "charge_correction_in_that_eV": 0.96, "film's_bonds_changed": {"broken": {"Ti–O": 2}, "made": {"Ti–O": 3}}, "neighbours_Å": "O 1.91, O 1.97, O 2.01, O 2.08, O 2.09, O 2.13, Ti 2.52", "guest's_Bader_charge_e": 2.23, "cell's_moment_μB": 0, "highest_filled_level": {"over_the_film's_valence_edge_eV": 1.44, "share_on_the_guest": 0.34}}, "cell 2": {"from_its_crystal_eV": 2.4, "charge_correction_in_that_eV": 1.03, "film's_bonds_changed": {"broken": {"Ti–O": 2}, "made": {"Ti–O": 5}}, "neighbours_Å": "O 1.94, O 1.96, O 1.98, O 2.03, O 2.06, Ti 2.38", "guest's_Bader_charge_e": 2.2, "cell's_moment_μB": 0, "highest_filled_level": {"over_the_film's_valence_edge_eV": 1.52, "share_on_the_guest": 0.25}, "atoms_within_3.6_Å_of_the_guest_xyz": "O -0.47 1.52 -1.11; O 1.95 0.15 0.10; O -0.48 -1.02 -1.63; O -0.02 0.57 1.95; O -0.48 -1.73 1.01; Ti 1.58 -1.22 -1.31; Ti -0.05 0.48 -2.78; Ti -0.77 -0.78 2.92; O 1.39 -2.87 -0.53; Si 0.33 -3.15 0.65; Si 3.20 1.21 0.35; O -3.44 -0.09 0.82; O 1.70 -0.39 -3.09"}}}, "+3": {"mean_from_its_crystal_eV": {"r²SCAN+rVV10": 1.88, "PBEsol": 2.16}, "mean_from_the_free_atom_eV": {"r²SCAN": -6.03, "r²SCAN+rVV10": -6.47, "PBEsol": -6.98, "HSE06": -5.99, "DD-PBE0": -6.23}, "r²SCAN_lowest_sites": {"cell 1": {"from_its_crystal_eV": 1.12, "charge_correction_in_that_eV": 2.22, "film's_bonds_changed": {"broken": {"Ti–O": 2}, "made": {"Ti–O": 3}}, "neighbours_Å": "O 1.86, O 1.95, O 2.00, O 2.06, O 2.06, O 2.13", "guest's_Bader_charge_e": 2.47, "cell's_moment_μB": 1.0, "guest's_Hirshfeld_moment_μB": 0.52, "highest_filled_level": {"over_the_film's_valence_edge_eV": 0.37, "share_on_the_guest": 0.37}}, "cell 2": {"charge_correction_in_that_eV": 2.24, "film's_bonds_changed": {"broken": {"Ti–O": 3}, "made": {"Ti–O": 4}}, "neighbours_Å": "O 1.85, O 1.86, O 1.87, O 1.94, O 2.27", "guest's_Bader_charge_e": 2.48, "cell's_moment_μB": 1.0, "guest's_Hirshfeld_moment_μB": 0.11, "atoms_within_3.6_Å_of_the_guest_xyz": "O 1.08 1.35 -0.65; O 0.87 -1.64 -0.11; O -0.23 0.65 1.74; O -0.95 -0.15 -1.69; O -1.39 -1.59 0.84; Ti -2.50 -0.59 -0.59; Si -0.20 -2.75 0.52; Ti -1.35 -0.50 2.80; Si 2.60 1.80 -0.13; Ti -0.46 0.90 -3.29; O 3.45 0.47 0.22; O -0.54 2.47 -2.52"}}}}, "doubts": ["The cells are too small for a higher charge, which may be stabler.", "Some of these results are doubtful; see the notes after them."], "notes_on_the_results": {"doubts": ["At charge 0 in cell 1, in r²SCAN, r²SCAN+rVV10, PBEsol, HSE06 and DD-PBE0, an electron lies in the film, away from the guest.", "At charge 0 in cell 1, the state in HSE06 and DD-PBE0 has a moment of about 0 μB, but the structure was found with 2.", "At charge 0 in cell 1, the program questions the state or energy in DD-PBE0 (changed_orbitals).", "At charge 0, the cells' sites rank quite differently in DD-PBE0 than in r²SCAN, so the mean there is probably too high, and its levels unsure.", "At charge +1 in cell 1, in r²SCAN, r²SCAN+rVV10, PBEsol and HSE06, an electron lies in the film, away from the guest.", "At charge +1 in cell 1, in DD-PBE0, much of the spin lies in the film, away from the guest.", "At charge +2 in cell 1, the state in DD-PBE0 has opposite spins on different atoms, but the structure was found without spin.", "At charge +2 in cell 2, the state in HSE06 and DD-PBE0 has opposite spins on different atoms, but the structure was found without spin.", "At charge +3 in cell 2, in r²SCAN, r²SCAN+rVV10 and PBEsol, an electron lies in the film, away from the guest.", "At charge +3 in cell 2, in HSE06 and DD-PBE0, much of the spin lies in the film, away from the guest."]}, "run_times": ["the guest's starting places, by geometry alone, 2 runs: 11 to 15 s each on 4 vCPUs (AMD EPYC 9755).", "relaxations with a learned potential, and not DFT, 16 runs (109 atoms): 7 to 41 s each on one shared H100.", "relaxations at each charge, in r²SCAN at the searches' cutoff, in our DFT code, 2 runs (109 atoms): 143 to 240 s each on one H100.", "relaxations at each charge, in r²SCAN at the searches' cutoff, in our DFT code, 9 runs (109 atoms): 637 to 2,026 s each on 4 vCPUs (AMD EPYC, AMD EPYC 9755, Intel Xeon).", "single points in r²SCAN, then r²SCAN+rVV10, then PBEsol, with the search for lower states, in our DFT code, 10 runs (108 to 109 atoms): 96 to 784 s each on 8 vCPUs (AMD EPYC, AMD EPYC 9755).", "single points in HSE06, then DD-PBE0, with the search for lower states, in our DFT code, 2 runs (108 atoms): 19 to 23 s each on one H200.", "relaxations of the film with the guest taken out, in r²SCAN at the searches' cutoff, in our DFT code, 2 runs (108 atoms): 625 to 1,328 s each on 4 vCPUs (AMD EPYC 9755).", "single points in r²SCAN, with the search for lower states, in our DFT code, 2 runs (108 atoms): 236 to 463 s each on 8 vCPUs (AMD EPYC 9755).", "single points in HSE06, then DD-PBE0, with the search for lower states, in our DFT code, 8 runs (109 atoms): 47 to 208 s each on one H100.", "the free atom in r²SCAN, in our DFT code (1 atoms): 44 s on 8 vCPUs (AMD EPYC).", "the free atom in r²SCAN+rVV10, in our DFT code (1 atoms): 45 s on 8 vCPUs (AMD EPYC).", "the free atom in PBEsol, in our DFT code (1 atoms): 18 s on 8 vCPUs (AMD EPYC).", "the free atom in HSE06, in our DFT code (1 atoms): 46 s on 8 vCPUs (AMD EPYC).", "the free atom in DD-PBE0, in our DFT code (1 atoms): 117 s on 8 vCPUs (AMD EPYC 9755).", "the guest's own crystal, relaxed in r²SCAN, in our DFT code (1 atoms): 10 s on 8 vCPUs (AMD EPYC).", "the guest's own crystal, relaxed in r²SCAN+rVV10, in our DFT code (1 atoms): 9 s on 8 vCPUs (AMD EPYC).", "the guest's own crystal, relaxed in PBEsol, in our DFT code (1 atoms): 8 s on 8 vCPUs (AMD EPYC)."]}